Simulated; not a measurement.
{"material": "amorphous Si₈₂Ca₁₈ oxide", "family": "silicate glasses and oxynitrides", "design": {"base": "Si", "second": "Ca", "second_percent": 18, "third": null, "third_percent": 0, "fourth": null, "fourth_percent": 0, "nitrogen": 0}, "nominal_atomic_percent": {"Ca": 6.38, "O": 64.54, "Si": 29.08}, "method": "One cell of this glass, which learned potentials quenched from the melt and DFT then relaxed. One cell's values scatter about the glass's. Springs kept the hot anions from pairing. So fast a quench leaves more disorder than a real glass has, and the composition may really crystallise or unmix. VASP then calculated the cells in r²SCAN+rVV10 at one k-point, without spin. A cell counts as relaxed if no force is over 0.15 eV/Å. A learned potential proposes how the ions follow a strain or a field, and directions in which it slides are pinned. That can leave one cell's modulus a fifth too high. The moduli are Voigt's averages, an upper bound. Neighbours are counted within 1.32 times the cation's usual distance to its three nearest anions, and their means are over the cations. The mean bond length averages each kind of bond's median. The formation energy is from the elements' crystals and molecules, whose runs had their own cutoff and k-meshes, with no correction. The electrons' responses are plain r²SCAN's. The spectrum is of independent electrons on a finer mesh, with the empty bands raised by HSE06's shift. Tauc's line is fitted where α is 30,000 to 200,000 per cm, and no gap is given where it ends well below the cells' lowest transitions. The index is at 633 nm, from ε∞ in a finite field, with that spectrum's dispersion.", "check_against_measurements": {"summary": "Against measurements on dense films and bulk glasses of oxides and oxynitrides, this method's mean error, and its root-mean-square error in a change, were: density 1% low and 5% (45 cases); Young's modulus 18% low and 21% (29 cases); index 1% high and 3% (34 cases); dielectric constant κ 3% low and 37% (76 cases); Tauc gap 13% low and 23% (31 cases, and 1 with no value). Over amorphous materials of all sorts, they were 1% high and 2% for 50 bond lengths, and 1% high and 13% for 53 coordination numbers. No formation energy or thermal conductivity was compared.", "properties": {"density": {"bar": "met", "least_change_taken_as_resolved": "12%"}, "Young's modulus": {"bar": "missed, with an error in a change of 21% (23% among films), against a bar of 11% and 64% for predicting no change", "least_change_taken_as_resolved": "26%"}, "refractive index": {"bar": "missed, with an error in a change of 4.1% among films, against a bar of 3.5% and 19% for predicting no change", "least_change_taken_as_resolved": "7%"}, "dielectric constant κ": {"bar": "missed, with an error in a change of 37% (45% among films), against a bar of 15% and 90% for predicting no change", "least_change_taken_as_resolved": "45%"}, "Tauc gap": {"bar": "missed, with an error in a change of 23%, against a bar of 9% and 39% for predicting no change", "least_change_taken_as_resolved": "26%"}, "mean bond length": {"bar": "missed, with an error in a change of 2.7% among films, against a bar of 2% and 22% for predicting no change", "least_change_taken_as_resolved": "4%"}, "mean coordination number": {"bar": "missed, with an error in a change of 13% (15% among films), against a bar of 10% and 69% for predicting no change", "least_change_taken_as_resolved": "17%"}}}, "atoms_in_the_cell": {"Ca": 6, "O": 64, "Si": 29}, "density_g_per_cm3": 2.466, "youngs_modulus_gpa": 58.116, "mean_coordination": 4.229, "mean_bond_length_angstrom": 1.781, "formation_energy_ev_per_atom": -3.026, "static_dielectric_constant": 5.409, "refractive_index": 1.531, "tauc_gap_ev": 6.845, "bulk_modulus_gpa": 33.792, "shear_modulus_gpa": 23.948, "electronic_dielectric_constant": 2.316, "hse06_gap_between_levels_at_gamma_ev": 5.057, "failures": [], "structure_from_the_learned_potential": {"cubic_cell_side_angstrom": 11.2, "positions_angstrom": {"Ca": [[9.706, 10.208, 1.056], [8.888, 4.025, 7.923], [0.614, 5.754, 7.087], [1.217, 0.933, 2.316], [4.989, 1.836, 1.001], [5.891, 3.414, 6.36]], "O": [[7.358, 10.019, 3.165], [7.76, 4.725, 6.174], [10.552, 5.622, 1.145], [9.614, 6.134, 7.652], [5.152, 8.582, 2.862], [3.628, 3.672, 9.274], [10.186, 3.971, 10.299], [7.31, 5.008, 3.617], [1.601, 2.013, 9.228], [1.466, 4.383, 0.162], [3.1, 10.466, 10.485], [11.001, 2.422, 1.011], [7.65, 8.011, 7.663], [9.873, 2.359, 5.291], [6.899, 7.04, 5.249], [4.606, 1.605, 5.482], [6.154, 5.726, 0.237], [2.541, 8.267, 6.106], [11.013, 3.712, 7.218], [8.424, 0.286, 5.16], [4.119, 10.125, 5.38], [7.826, 2.161, 7.062], [0.782, 10.642, 0.616], [5.833, 10.481, 1.019], [1.257, 2.725, 5.156], [7.295, 2.524, 4.545], [10.354, 8.073, 0.264], [8.093, 10.21, 10.842], [8.158, 6.589, 9.806], [9.229, 9.047, 4.767], [5.075, 8.112, 6.864], [5.248, 4.976, 7.729], [2.897, 2.42, 7.016], [1.992, 5.954, 4.885], [2.693, 0.97, 4.293], [0.327, 7.863, 4.929], [0.806, 10.768, 9.12], [10.171, 7.836, 2.696], [2.59, 5.631, 7.785], [0.206, 1.127, 7.073], [0.22, 6.217, 9.911], [6.351, 8.225, 10.951], [10.023, 0.657, 2.573], [4.24, 6.067, 3.599], [2.22, 4.57, 2.665], [8.779, 1.89, 0.411], [6.337, 2.936, 2.136], [2.622, 8.06, 3.388], [5.622, 10.373, 9.647], [4.061, 6.14, 9.898], [3.568, 9.954, 7.946], [4.11, 1.154, 9.006], [4.034, 4.404, 0.767], [3.921, 7.009, 1.178], [8.958, 3.227, 2.685], [10.052, 8.291, 8.926], [3.59, 3.761, 4.792], [8.199, 6.951, 1.207], [1.311, 8.567, 10.148], [9.355, 6.345, 4.69], [10.302, 1.505, 9.513], [6.831, 9.568, 5.724], [4.965, 0.051, 3.214], [2.765, 2.272, 1.382]], "Si": [[4.014, 7.435, 2.73], [6.579, 9.833, 10.851], [7.219, 6.878, 11.098], [4.113, 10.75, 9.242], [2.895, 2.352, 5.376], [0.054, 5.022, 10.997], [6.627, 8.114, 6.416], [11.113, 7.811, 10.041], [4.531, 5.846, 0.184], [0.013, 2.518, 6.185], [1.914, 7.589, 4.784], [7.839, 5.736, 4.982], [3.024, 5.036, 3.992], [7.394, 3.437, 3.183], [3.06, 2.352, 8.611], [7.971, 10.053, 4.704], [8.359, 1.839, 5.602], [8.848, 7.254, 8.445], [5.838, 10.02, 2.579], [2.573, 3.854, 1.234], [1.498, 10.16, 10.469], [0.425, 1.054, 8.662], [4.181, 0.327, 4.617], [9.79, 7.018, 1.367], [3.838, 9.107, 6.604], [10.035, 7.744, 4.313], [10.105, 2.42, 10.803], [3.899, 5.178, 8.543], [9.588, 2.012, 1.884]]}}, "structure_relaxed_by_dft": {"cubic_cell_side_angstrom": 11.187, "positions_angstrom": {"Ca": [[9.68, 10.192, 1.178], [8.796, 4.111, 7.88], [0.699, 5.684, 7.2], [1.315, 0.952, 2.255], [4.993, 2.452, 0.421], [5.857, 3.431, 6.316]], "O": [[7.42, 10.001, 3.17], [7.711, 4.741, 6.083], [10.526, 5.669, 1.152], [9.638, 6.177, 7.504], [5.233, 8.496, 3.028], [3.803, 3.575, 9.432], [10.149, 3.972, 10.306], [7.217, 4.996, 3.526], [1.592, 2.135, 9.223], [1.448, 4.471, 0.157], [3.126, 10.334, 10.569], [11.027, 2.458, 1.021], [7.59, 7.967, 7.598], [9.867, 2.38, 5.279], [6.847, 7.045, 5.164], [4.616, 1.567, 5.506], [6.119, 5.665, 0.126], [2.452, 8.203, 6.181], [10.945, 3.709, 7.262], [8.414, 0.3, 5.192], [3.966, 10.113, 5.45], [7.782, 2.222, 7.013], [0.766, 10.612, 0.63], [5.814, 10.234, 1.06], [1.3, 2.761, 5.251], [7.274, 2.515, 4.465], [10.288, 8.09, 0.226], [8.106, 10.13, 10.916], [8.182, 6.478, 9.687], [9.201, 9.024, 4.858], [5.013, 8.05, 6.803], [5.42, 4.893, 7.912], [3.012, 2.437, 7.074], [1.983, 5.923, 4.921], [2.7, 1.0, 4.29], [0.303, 7.841, 4.82], [0.936, 10.823, 9.123], [10.027, 7.938, 2.65], [2.704, 5.35, 7.765], [0.23, 1.142, 7.083], [0.154, 6.225, 9.86], [6.363, 8.138, 10.745], [10.09, 0.693, 2.628], [4.216, 6.004, 3.583], [2.152, 4.511, 2.714], [8.811, 1.85, 0.442], [6.335, 2.925, 1.994], [2.653, 8.039, 3.443], [5.659, 10.38, 9.679], [3.981, 6.164, 9.894], [3.575, 9.863, 8.03], [4.052, 1.092, 9.121], [3.974, 4.538, 0.834], [3.986, 7.117, 1.203], [8.945, 3.255, 2.657], [9.982, 8.309, 8.867], [3.621, 3.748, 4.816], [8.143, 6.894, 1.119], [1.262, 8.556, 10.094], [9.289, 6.331, 4.552], [10.32, 1.489, 9.526], [6.762, 9.573, 5.697], [4.998, 11.131, 3.307], [2.797, 2.332, 1.245]], "Si": [[4.054, 7.424, 2.794], [6.591, 9.753, 10.865], [7.216, 6.8, 10.961], [4.12, 10.666, 9.324], [2.932, 2.343, 5.421], [0.01, 5.053, 10.983], [6.565, 8.096, 6.352], [11.035, 7.831, 9.989], [4.508, 5.943, 0.192], [0.001, 2.535, 6.207], [1.886, 7.558, 4.805], [7.777, 5.736, 4.872], [2.998, 4.998, 4.015], [7.351, 3.422, 3.09], [3.099, 2.345, 8.668], [7.961, 10.055, 4.733], [8.337, 1.874, 5.56], [8.829, 7.241, 8.339], [5.871, 9.941, 2.634], [2.518, 3.904, 1.241], [1.511, 10.126, 10.484], [0.465, 1.097, 8.671], [4.164, 0.293, 4.639], [9.719, 7.049, 1.337], [3.765, 9.059, 6.648], [9.972, 7.75, 4.276], [10.111, 2.412, 10.805], [4.008, 5.09, 8.617], [9.624, 2.025, 1.914]]}}, "run_times": ["melt and quench on the learned potential PET-MAD-S 1.6 (with VASP's single points, to correct its pressure), 6 runs (99 to 101 atoms): 4,565 to 6,835 s each on 4 vCPUs (AMD EPYC, Intel Xeon).", "r²SCAN+rVV10 relaxation in VASP, 6 runs (99 to 101 atoms): 615 to 2,117 s each on 16 vCPUs (AMD EPYC).", "r²SCAN response to a field in VASP, 4 runs (99 to 101 atoms): 809 to 2,072 s each on 16 vCPUs (AMD EPYC, Intel Xeon).", "r²SCAN+rVV10 force constants in VASP, 4 runs (99 to 101 atoms): 473 to 941 s each on 16 vCPUs (AMD EPYC, Intel Xeon).", "r²SCAN+rVV10 elastic constants in VASP, 6 runs (99 to 101 atoms): 702 to 1,150 s each on 16 vCPUs (AMD EPYC, Intel Xeon).", "HSE06 levels in VASP, 4 runs (99 to 101 atoms): 124 to 231 s each on 16 vCPUs (AMD EPYC).", "r²SCAN optical spectrum in VASP, 4 runs (99 to 101 atoms): 560 to 824 s each on 16 vCPUs (AMD EPYC).", "r²SCAN response to a field in VASP (again, by damped steps, as the Born charges had missed their sum rule) (99 atoms): 1,522 s on 16 vCPUs (AMD EPYC)."]}